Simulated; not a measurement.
{"formula": "TlCoGaO4", "space_group": "Imma", "property": "Bader charges", "method": {"name": "r²SCAN+U (U = 2.3 eV on Co), with Bader's analysis of the density", "program": "our DFT code", "known_error": "In our tests on over 100 crystals, our DFT code's and VASP's mean charges of an element differed by 0.01 e in the median, and by about 0.3 e at most, in perchlorates, where our DFT code's match a calculation with all the electrons."}, "notes": ["A Bader charge is not an oxidation state: in a salt it's usually smaller, and in an alloy it also counts how the atoms share the space.", "Our own script averages the atoms' charges, and gives any maximum of the density on a bond between two like atoms of a non-metal or metalloid to those atoms.", "The values leave out spin–orbit coupling.", "The remaining notes are on the crystal's structure and ground state.", "In our tests on oxides, the gap in r²SCAN with a U missed measured ones by 0.5 eV on average, and was about as often too wide as too narrow.", "r²SCAN+U can choose the wrong magnetic order, or give one to a crystal that really has none."], "structure": {"cell": {"a": 6.14, "b": 6.269, "c": 8.724}, "sites": [["Tl", "4a", 0, 0, 0], ["Co", "4c", 0.25, 0.25, 0.25], ["Ga", "4e", 0, 0.25, 0.6279], ["O", "8h", 0, 0.0057, 0.2567], ["O", "8i", 0.2389, 0.25, 0.4931]], "relaxed_in": "r²SCAN+U (U = 2.3 eV on Co)", "starting_structure": "a calculated one from the Alexandria database"}, "values": {"mean_charges_e": {"Tl": 1.62, "Co": 1.4, "Ga": 1.92, "O": -1.23}, "mean_basin_volumes_Å3": {"Tl": 14.2, "Co": 9.2, "Ga": 9.4, "O": 12.8}}, "ground_state": {"method": "r²SCAN+U", "program": "our DFT code", "energy_above_hull_meV_per_atom": 114, "magnetic_order": "antiferromagnetic"}, "run_times": {"this_property": ["Our DFT code, r²SCAN+U single point with Bader charges (28 atoms, 108 k-points, spin-polarised): 65 s on 16 vCPUs (Intel Xeon)."]}}